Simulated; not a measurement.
{"material": "amorphous SiO₂/largely crystalline HfO₂ with an oxide layer of 50% Ga and 50% Nb", "family": "dipole layers between amorphous silica and largely crystalline hafnia", "design": {"dopant": "Ga", "codopant": "Nb", "share": 50}, "added_cations_1e14_per_cm2": {"Ga": 3.63, "Nb": 3.63}, "method": "Learned potentials made this structure. NEP89 quenched the two films, and PET-MAD relaxed them, and then, with every mass set to 25 u, melted the middle of the stack at 5000 K, held it at 3200 K for 4.5 ps, cooled it to 1400 K in 9 ps and then to 100 K, and relaxed it. r²SCAN at 500 eV (PAW, Γ point, dipole correction) then relaxed it for up to 12 steps, towards 0.12 eV/Å. Atoms tagged 0 stayed where the potentials put them, and those tagged 2 moved as one body. The undoped stacks' and crystalline oxides' values were calculated beforehand in the DFT code, with the same PAW files. A threshold shift is the vacuum step of a blank, which is the same stack with a layer of HfO₂, less this stack's.", "check_against_measurements": "This method missed its check: for six elements, differences between mean shifts were 0.32 V off, where 0.25 was allowed and predicting no change gives 0.44. That supports a large change's direction, and not its size. The other quantities are unchecked. No measured shift was compared for Ga. No measured shift was compared for Nb.", "limits": "There is no silicon channel, gate metal or fixed charge, and the layer was put at the interface by hand. The potentials have no explicit long-range electrostatics. PET-MAD's energies favour large dipoles more than r²SCAN's do, so it probably exaggerates differences between layers. The slab's free faces can set its gap. The melt's height is fixed by an assumed volume for each oxide, which the added thickness mostly repeats.", "note": "This is one small glass. Its step scatters from glass to glass by 0.6 to 1.2 V, depending on the layer, so only the mean of many is a prediction. A state's shares are as the DFT code divides it among the atoms, and another division would give other shares.", "zero_of_the_shifts": "The blank only adds HfO₂ to HfO₂, which should shift nothing, yet its vacuum step lies 0.26 ± 0.05 V from that of the stack with no layer, for an unknown cause. So the zero of these shifts is unsure by about that much, and those from the blank were mostly more negative than the measured ones. This layer's mean shift is negative from the blank and positive from the stack with no layer, so the calculation doesn't show which way it moves a threshold.", "threshold_shift_of_all_cells_V": {"mean": -0.053, "standard_error": 0.07, "cells": 127, "mean_from_the_stack_with_no_layer": 0.209}, "r2SCAN": {"vacuum_step_hafnia_less_silica_eV": -1.168, "slab_gap_eV": 3.113, "highest_filled_state_shares": {"O": 0.95, "Si": 0.01, "Hf": 0.03, "Nb": 0.0, "Ga": 0.02}, "lowest_empty_state_shares": {"O": 0.32, "Si": 0.0, "Hf": 0.05, "Nb": 0.62, "Ga": 0.01}, "threshold_shift_V": 0.218, "largest_force_left_eV_per_angstrom": 0.132, "dopants": {"Ga": {"effective_coordination_number": 4.36, "oxygen_bond_angstrom": 1.886, "share_of_its_oxygens_on_Si": 0.25, "share_of_its_oxygens_on_Hf": 0.69}, "Nb": {"effective_coordination_number": 5.34, "oxygen_bond_angstrom": 1.957, "share_of_its_oxygens_on_Si": 0.14, "share_of_its_oxygens_on_Hf": 0.67}}, "Si_O_Si_bridges": 43, "oxygens_on_one_Si": 10, "O_O_bonds": 0}, "structure_from_the_learned_potentials": {"cell_angstrom": [10.5, 10.5, 29.0], "elements": "O O O O Si O O Si O O O Si O O Si O O Si O O O O O O O O O O Si O Si O Si O O Si O Si O O O O Si O Si O O Si O O Si Si Si O O Si O O O O O Si Si O Si Si O Si Si Si O O O O O O O O O O Hf Hf Hf Hf Hf O Hf O O Hf Hf O O O O O O O O Hf O O O Hf Hf O Hf O O Hf Hf O Hf O O Hf O O O O O O Hf O O Hf Hf Hf O O Hf Hf Hf O Hf O O O O O O O O O O O O O O Nb Nb O O Ga Nb O O O O O O Ga Ga Nb Ga O O O", "tags": "010000101011000010001100101101100111011101101010101010001111111000110110212121212221211122121222221122121221111222212111122112112111222211111221111111111111111111111111", "positions_angstrom": [[1.927, 1.31, 7.669], [9.043, 9.672, 16.299], [3.949, 4.829, 5.898], [0.362, 1.265, 5.548], [1.901, 1.433, 6.036], [4.692, 8.739, 5.414], [7.935, 6.792, 11.877], [2.369, 4.428, 6.028], [9.144, 1.334, 17.95], [0.579, 6.617, 7.472], [0.387, 6.373, 12.65], [4.91, 5.463, 13.123], [9.398, 4.539, 7.249], [5.057, 4.369, 8.099], [8.849, 8.543, 6.094], [2.846, 0.21, 5.522], [8.356, 3.096, 13.766], [0.757, 1.27, 8.786], [10.086, 7.746, 5.372], [2.122, 8.178, 5.893], [9.25, 8.7, 13.099], [9.167, 4.628, 11.629], [7.41, 8.107, 5.461], [7.438, 3.297, 8.474], [5.446, 2.881, 10.181], [5.612, 6.641, 6.708], [5.137, 8.145, 9.893], [2.763, 9.662, 10.206], [5.364, 5.053, 6.668], [1.105, 3.936, 11.925], [4.13, 3.114, 11.078], [6.166, 9.104, 7.532], [8.04, 3.655, 6.997], [2.993, 3.869, 10.206], [0.583, 5.09, 9.583], [9.421, 7.925, 9.196], [9.86, 1.13, 7.981], [8.3, 0.494, 16.828], [3.619, 1.575, 11.378], [0.76, 2.609, 9.635], [2.357, 2.89, 5.474], [8.707, 8.814, 10.373], [8.237, 5.659, 10.788], [6.804, 4.389, 6.187], [1.385, 3.892, 10.329], [1.598, 4.3, 7.484], [4.431, 9.635, 12.1], [5.981, 8.136, 6.224], [6.736, 8.959, 12.044], [1.528, 5.65, 5.273], [3.94, 0.096, 10.806], [9.491, 1.085, 6.394], [6.18, 3.939, 9.24], [8.904, 10.156, 5.942], [3.611, 9.394, 7.72], [0.962, 7.053, 5.954], [2.313, 9.695, 16.322], [0.515, 8.185, 9.518], [8.953, 6.385, 9.502], [0.55, 0.2, 9.955], [6.834, 5.068, 10.22], [8.241, 8.385, 11.892], [5.344, 8.293, 11.541], [8.875, 8.168, 7.668], [4.966, 9.235, 8.611], [0.256, 5.11, 7.987], [4.535, 4.118, 12.279], [10.439, 4.784, 12.647], [3.306, 9.262, 6.12], [1.197, 9.332, 10.458], [4.997, 0.102, 9.556], [8.444, 2.309, 6.174], [2.409, 6.58, 23.665], [3.631, 7.948, 17.602], [2.405, 1.331, 23.668], [4.191, 10.358, 18.176], [5.906, 9.02, 23.723], [0.692, 8.414, 18.03], [4.154, 1.37, 21.713], [7.676, 5.051, 18.477], [9.407, 5.209, 22.193], [4.157, 2.624, 23.298], [0.658, 7.872, 23.295], [3.3, 6.902, 15.672], [7.656, 7.873, 23.295], [2.355, 7.946, 14.228], [0.589, 6.967, 19.577], [2.366, 0.419, 19.991], [7.656, 1.373, 21.713], [0.657, 2.622, 23.296], [0.371, 1.42, 19.506], [2.407, 9.021, 23.727], [1.939, 5.53, 16.328], [0.658, 4.094, 21.907], [0.653, 1.372, 21.711], [2.407, 3.772, 23.725], [9.405, 6.577, 23.665], [7.654, 6.623, 21.71], [4.134, 5.44, 17.91], [9.302, 7.873, 17.063], [5.905, 6.58, 23.665], [9.407, 3.768, 23.718], [10.457, 5.905, 17.872], [2.409, 10.459, 22.198], [6.676, 2.922, 14.631], [5.906, 1.331, 23.668], [5.906, 5.209, 22.194], [9.45, 0.101, 20.136], [9.688, 5.365, 20.118], [7.355, 6.912, 19.5], [4.365, 1.257, 19.583], [7.656, 9.346, 21.907], [5.907, 10.46, 22.198], [9.407, 9.017, 23.719], [5.907, 3.771, 23.722], [7.705, 1.088, 19.56], [4.154, 6.621, 21.708], [5.618, 1.632, 13.703], [2.253, 5.523, 19.778], [0.83, 3.322, 18.833], [5.644, 7.978, 19.384], [4.156, 4.094, 21.908], [4.156, 7.871, 23.295], [6.247, 2.454, 19.174], [0.066, 7.411, 15.366], [7.657, 2.624, 23.296], [3.972, 6.825, 19.486], [5.71, 4.172, 18.346], [4.157, 9.344, 21.909], [2.401, 8.145, 19.809], [5.585, 8.896, 17.241], [2.413, 4.218, 17.888], [9.408, 10.459, 22.196], [0.66, 9.345, 21.909], [2.407, 5.209, 22.195], [7.656, 4.096, 21.906], [5.964, 0.156, 20.177], [2.473, 2.719, 16.508], [3.876, 3.054, 18.777], [7.328, 7.792, 17.597], [2.963, 0.806, 14.357], [9.407, 1.327, 23.668], [0.656, 6.62, 21.711], [9.727, 3.86, 16.64], [7.84, 1.622, 15.766], [7.04, 0.003, 17.786], [9.09, 2.78, 19.852], [3.803, 5.644, 14.255], [10.484, 4.444, 14.245], [9.439, 4.179, 18.619], [2.305, 9.501, 18.227], [0.232, 1.42, 15.107], [5.389, 7.084, 15.963], [6.74, 5.874, 15.625], [1.887, 1.073, 15.839], [5.299, 9.714, 15.483], [5.728, 5.448, 20.019], [1.241, 0.67, 17.85], [9.168, 7.762, 19.32], [5.016, 6.86, 12.233], [6.305, 5.053, 13.914], [4.656, 0.181, 14.117], [10.47, 5.509, 15.858], [0.588, 7.964, 13.553], [9.582, 2.816, 15.062], [8.506, 6.255, 15.891], [6.252, 4.122, 16.368], [1.098, 9.042, 12.03]]}, "structure_after_r2SCAN": {"cell_angstrom": [10.5, 10.5, 29.0], "elements": "O O O O Si O O Si O O O Si O O Si O O Si O O O O O O O O O O Si O Si O Si O O Si O Si O O O O Si O Si O O Si O O Si Si Si O O Si O O O O O Si Si O Si Si O Si Si Si O O O O O O O O O O Hf Hf Hf Hf Hf O Hf O O Hf Hf O O O O O O O O Hf O O O Hf Hf O Hf O O Hf Hf O Hf O O Hf O O O O O O Hf O O Hf Hf Hf O O Hf Hf Hf O Hf O O O O O O O O O O O O O O Nb Nb O O Ga Nb O O O O O O Ga Ga Nb Ga O O O", "tags": "010000101011000010001100101101100111011101101010101010001111111000110110212121212221211122121222221122121221111222212111122112112111222211111221111111111111111111111111", "positions_angstrom": [[1.927, 1.31, 7.669], [8.152, 9.673, 15.852], [3.949, 4.829, 5.898], [0.362, 1.265, 5.548], [1.901, 1.433, 6.036], [4.692, 8.739, 5.414], [7.785, 6.715, 11.837], [2.369, 4.428, 6.028], [8.206, 1.274, 17.539], [0.579, 6.617, 7.472], [0.036, 6.337, 12.522], [4.532, 5.412, 12.945], [9.398, 4.539, 7.249], [5.057, 4.369, 8.099], [8.849, 8.543, 6.094], [2.846, 0.21, 5.522], [7.534, 3.013, 13.267], [0.757, 1.27, 8.786], [10.086, 7.746, 5.372], [2.122, 8.178, 5.893], [8.976, 8.776, 12.959], [8.986, 4.497, 11.36], [7.41, 8.107, 5.461], [7.438, 3.297, 8.474], [5.338, 2.771, 10.091], [5.612, 6.641, 6.708], [5.023, 8.091, 9.816], [2.588, 9.55, 10.064], [5.364, 5.053, 6.668], [0.943, 3.947, 11.909], [4.015, 2.993, 10.98], [6.166, 9.104, 7.532], [8.04, 3.655, 6.997], [2.935, 3.949, 10.255], [0.547, 5.126, 9.582], [9.22, 7.908, 9.217], [9.86, 1.13, 7.981], [7.375, 0.48, 16.372], [3.342, 1.507, 11.149], [0.766, 2.634, 9.596], [2.357, 2.89, 5.474], [8.359, 8.774, 10.297], [8.039, 5.619, 10.7], [6.804, 4.389, 6.187], [1.32, 3.917, 10.335], [1.598, 4.3, 7.484], [4.108, 9.526, 11.986], [5.981, 8.136, 6.224], [6.418, 8.79, 12.065], [1.528, 5.65, 5.273], [3.725, 0.013, 10.68], [9.491, 1.085, 6.394], [6.123, 3.861, 9.217], [8.904, 10.156, 5.942], [3.611, 9.394, 7.72], [0.962, 7.053, 5.954], [1.23, 9.56, 15.864], [0.28, 8.173, 9.599], [8.766, 6.353, 9.435], [0.481, 0.235, 9.978], [6.616, 5.042, 10.204], [7.95, 8.334, 11.828], [5.051, 8.197, 11.464], [8.875, 8.168, 7.668], [4.966, 9.235, 8.611], [0.256, 5.11, 7.987], [4.502, 3.87, 12.28], [10.15, 4.743, 12.464], [3.306, 9.262, 6.12], [1.03, 9.319, 10.468], [4.919, 0.065, 9.575], [8.444, 2.309, 6.174], [1.393, 6.411, 23.217], [2.753, 7.849, 17.196], [1.389, 1.162, 23.22], [3.218, 10.293, 17.681], [4.891, 8.852, 23.275], [-0.202, 8.237, 17.639], [3.138, 1.202, 21.265], [6.702, 4.941, 17.94], [8.392, 5.04, 21.745], [3.141, 2.455, 22.85], [-0.358, 7.704, 22.847], [2.711, 6.455, 15.509], [6.64, 7.704, 22.847], [1.935, 7.726, 14.192], [-0.307, 6.791, 19.189], [1.375, 0.222, 19.541], [6.64, 1.204, 21.265], [-0.359, 2.454, 22.848], [-0.616, 1.203, 19.072], [1.392, 8.852, 23.279], [1.108, 5.271, 15.868], [-0.357, 3.926, 21.459], [-0.363, 1.203, 21.263], [1.391, 3.603, 23.277], [8.39, 6.408, 23.217], [6.638, 6.454, 21.262], [3.113, 5.31, 17.467], [8.486, 7.937, 16.661], [4.889, 6.411, 23.217], [8.391, 3.6, 23.27], [9.877, 5.486, 17.613], [1.393, 10.29, 21.75], [5.837, 2.895, 14.112], [4.891, 1.162, 23.22], [4.891, 5.04, 21.746], [8.415, -0.074, 19.683], [8.563, 5.239, 19.671], [6.514, 6.707, 19.064], [3.368, 1.144, 19.146], [6.641, 9.177, 21.459], [4.891, 10.291, 21.75], [8.392, 8.848, 23.271], [4.892, 3.602, 23.274], [6.706, 0.972, 19.123], [3.139, 6.452, 21.26], [4.902, 1.393, 13.402], [1.356, 5.336, 19.477], [-0.171, 3.099, 18.54], [4.756, 7.771, 18.996], [3.141, 3.925, 21.46], [3.141, 7.702, 22.847], [5.226, 2.31, 18.736], [-0.601, 7.32, 15.121], [6.641, 2.455, 22.848], [3.053, 6.686, 19.095], [4.701, 4.013, 17.914], [3.141, 9.175, 21.461], [1.481, 7.974, 19.377], [4.747, 8.766, 16.936], [1.338, 4.105, 17.562], [8.393, 10.29, 21.748], [-0.355, 9.176, 21.461], [1.391, 5.04, 21.747], [6.64, 3.927, 21.458], [4.957, 0.006, 19.712], [1.487, 2.598, 16.196], [2.872, 2.962, 18.412], [6.546, 7.82, 17.281], [2.248, 0.691, 14.098], [8.391, 1.158, 23.22], [-0.36, 6.451, 21.263], [8.789, 3.717, 16.244], [7.015, 1.616, 15.305], [6.096, -0.019, 17.299], [8.053, 2.641, 19.468], [3.287, 5.412, 13.924], [9.78, 4.324, 13.972], [8.486, 3.969, 18.202], [1.394, 9.367, 17.753], [-0.599, 1.346, 14.573], [4.716, 6.802, 15.917], [6.114, 5.677, 15.564], [0.984, 0.986, 15.426], [4.521, 9.398, 15.125], [4.769, 5.26, 19.571], [0.288, 0.538, 17.407], [8.33, 7.59, 18.886], [4.574, 6.756, 12.016], [5.907, 5.192, 13.766], [3.919, -0.013, 13.865], [9.67, 5.405, 15.554], [0.229, 7.923, 13.472], [8.713, 2.721, 14.602], [7.854, 6.19, 15.71], [5.346, 3.904, 15.969], [0.942, 9.044, 12.036]]}, "run_times": ["melt and quench of 2 cells with the learned potential PET-MAD, 64 runs (168 atoms): 3,096 to 5,842 s each on 4 vCPUs (AMD EPYC, Intel Xeon).", "r²SCAN relaxation, 127 runs (168 atoms): 116 to 860 s each on 16 vCPUs (AMD EPYC, Intel Xeon).", "HSE06 single point, 4 runs (168 atoms): 423 to 811 s each on 16 vCPUs (AMD EPYC, Intel Xeon)."]}